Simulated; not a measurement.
{"formula": "V4Zn5", "space_group": "I4/mmm", "property": "altermagnetism and spin splitting", "method": {"name": "r²SCAN", "program": "The DFT code and BoltzTraP2 26.3.1", "known_error": "Its classing of a given order agreed with a second analysis for all 137 antiferromagnets in our tests, and r²SCAN overstated the largest splitting by 40% in the one metal that we set against photoemission (Yang et al., arXiv:2405.12575)."}, "notes": ["In the calculated order, spins are opposed in all of the V–V pairs at 2.54 Å and in none at 2.76 Å. The real crystal's pattern can be another.", "A mean splitting is over a k-mesh with points where symmetry allows no splitting, which in our tests made it typically 5% too low, and can hide most of a small one.", "The search can miss an order that alternates from cell to cell, which would be no altermagnet. In our tests on 166 altermagnets that such a search had put below all other sorts of order, a missed one cut that lead by over 25% in a quarter of them, and lay below the altermagnet in two."], "caution": "The crystal's structure or ground state is in some doubt; see the notes after the results.", "values": {"is_altermagnet": true, "largest_spin_moment_within_a_sphere_μB": 0.83, "wave_type": "d", "mean_splitting_in_the_top_1_eV_of_filled_states_eV": 0.059, "mean_splitting_in_the_bottom_1_eV_of_empty_states_eV": 0.067, "largest_splitting_in_those_filled_states_eV": 0.435, "largest_spin_polarisation_of_a_current_percent": 16, "is_clearly_below_other_sorts_of_order": false, "best_other_order_less_best_altermagnet_meV_per_magnetic_atom": 2.2}, "structure": {"cell": {"a": 8.728, "c": 3.244}, "sites": [["V", "8i", 0.3421, 0, 0], ["Zn", "2a", 0, 0, 0], ["Zn", "8h", 0.3304, 0.3304, 0]], "relaxed_in": "r²SCAN", "starting_structure": "a calculated one from the Materials Project"}, "ground_state": {"method": "r²SCAN", "program": "dft", "energy_above_hull_meV_per_atom": 39, "magnetic_order": "antiferromagnetic"}, "notes_on_the_results": {"notes": ["It is an altermagnet, of d-wave type. No translation or inversion takes one spin's atoms to the other's, but a fourfold rotation does. So the two spins' bands are split, with a sign that changes across two surfaces through Γ. Of the orders that were searched, the best that isn't an altermagnet lies within 4 meV per V of it, which is too close to rank. That compares the best order of each sort on the structure and k-points of the search's rougher runs, and so leaves out what each gains by relaxing. Some planes of its magnetic atoms lie 4.2 Å apart, and with the spins reversed in every other period across those it would be no altermagnet. With no atom moved, that order lies 4.6 meV per V higher. The energy that is given for the best other order counts that one too.", "The splittings leave out spin–orbit coupling, and are between each band and the same band of the other spin at its k-point. The largest splitting found in the top 1 eV of the filled states is 0.44 eV, between −0.35 and +0.09 eV from the Fermi level, at a point near k = (0.67, 0, 0.44). Bands are paired in order of energy, which understates a splitting where they cross. By BoltzTraP2, at 300 K and with one relaxation time for both spins, a current is polarised by up to 16%, one way along [0 1 0] and the other way along [1 0 0]. Here k is in the reciprocal axes of the conventional cell.", "The remaining notes are on the crystal's structure and ground state.", "DFT often gives a metal weak moments that the real one lacks, so this one's may not be real."]}, "run_times": {"this_property": ["BoltzTraP2, band interpolation and Boltzmann transport for one spin (9 atoms, 6 bands, 350 irreducible k-points): 3 s on 16 vCPUs (AMD EPYC).", "r²SCAN single point (9 atoms, 384 k-points, spin-polarised): 69 s on 4 vCPUs (AMD EPYC).", "r²SCAN single point, 2 runs (18 atoms, 192 k-points, spin-polarised): 29 to 30 s each on 16 vCPUs.", "Together these used 21 vCPU-minutes."]}}